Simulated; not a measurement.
{"formula": "Hf2InN", "space_group": "R-3m", "property": "plasma frequency and Fermi velocity", "method": {"name": "r²SCAN", "program": "The DFT code and BoltzTraP2 26.3.1", "known_error": "In our tests on 28 metals, its plasma frequencies missed the measured ones by 13% in the median and were mostly too high, most of all in the magnets Fe and FeSn, at 1.7 and 2.6 times the measured."}, "notes": ["BoltzTraP2 interpolated the bands from 319 irreducible k-points. The sums over the Fermi surface are at 300 K, without spin–orbit coupling. The plasma frequency is Drude's, unscreened. All electrons are taken to have one mean free path λ, which isn't calculated. Correlations that make electrons heavier are left out."], "caution": "The crystal's structure or ground state is in some doubt; see the notes after the results.", "structure": {"cell": {"a": 3.226, "c": 22.306}, "sites": [["Hf", "6c", 0, 0, 0.2229], ["In", "3a", 0, 0, 0], ["N", "3b", 0, 0, 0.5]], "relaxed_in": "r²SCAN", "starting_structure": "a calculated one from the Alexandria database"}, "values": {"plasma_frequency_eV": 4.25, "rms_fermi_velocity_1e5_m_per_s": 5.82, "resistivity_times_mean_free_path_1e-16_ohm_m2": 16.9, "lowest_plasma_frequency_eV": 4.14, "highest_plasma_frequency_eV": 4.3, "resistivity_times_mean_free_path_along_best_axis_1e-16_ohm_m2": 16.6, "resistivity_times_mean_free_path_along_worst_axis_1e-16_ohm_m2": 17.1}, "ground_state": {"method": "r²SCAN", "program": "dft", "energy_above_hull_meV_per_atom": 43, "magnetic_order": "none"}, "notes_on_the_results": {"notes": ["The plasma frequency is 4.30 eV in the ab plane and 4.14 along c, with a root mean square of 4.25. On their own k-mesh, these sums have 0.34 states per eV and atom at the Fermi level.", "The resistivity times λ is 17.1 × 10⁻¹⁶ Ω m² in the ab plane and 16.6 along c, with a harmonic mean of 16.9.", "The remaining notes are on the crystal's structure and ground state.", "The crystal lies 43 meV per atom above another structure of this formula, one built by analogy with a form of Zr₂InN, in space group P6_3/mmc."]}, "run_times": {"this_property": ["r²SCAN single point with band energies, 3 runs (4 atoms, 722 k-points): from 9 s (bands at 132 k-points) to 13 s (bands at 320 k-points) on 4 vCPUs (AMD EPYC), summing to 35 s.", "BoltzTraP2, band interpolation and Boltzmann transport, 2 runs (4 atoms, 4 bands): 6 s (132 irreducible k-points) and 7 s (319 irreducible k-points) on 4 vCPUs (AMD EPYC).", "Together these used 3.2 vCPU-minutes."]}}